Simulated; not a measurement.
{"formula": "Pr2Bi", "space_group": "I4/mmm", "property": "magnetic ground state among collinear orders", "method": {"name": "r²SCAN+rVV10", "program": "our DFT code", "known_error": "On metals with no moment on V to Ni or in an f shell in our tests, it told rightly whether a magnet has a net moment or is an antiferromagnet in 4 of 7, gave moments to 7 of 18 that have no magnetic order, and made weak magnets' moments several times too large. Its competing phases and elements may have used one too. Put on one zero, their energies agreed within 0.13 meV per atom in nine of ten, but about one magnetic run in fifty ended in another state."}, "notes": ["The moments are spins alone, and a site's is that within a sphere whose radius is about 0.4 of its atom's shortest bond.", "A label such as Pr1 counts that element's sites, in the structure's order.", "The values with spin–orbit coupling rest on a further run, with no atom moved and the spins started along c. All the others leave it out. That run, and the one without it on the same k-points, are VASP's in r²SCAN, since our DFT code can't add it with our PAW files that hold 4f electrons in the core. VASP's hold them there too.", "Pr is calculated as trivalent, with its 4f electrons held in the core, so their moment and levels are left out. Its PAW file is pslibrary's, regenerated with an added f projector that was set by agreement with VASP.", "The ground state's values with spin–orbit coupling are our DFT code's without it, plus the changes that VASP finds in r²SCAN, since our DFT code can't add it with our PAW files that hold 4f electrons in the core."], "caution": "Some of these results are doubtful; see the notes after them.", "values": {"magnetic_order_without_4f_moments": "ferromagnetic", "kind_of_order_is_decided_in_this_method": false, "net_moment_without_4f_moments_μB_per_formula_unit": 0.79, "magnetisation_without_4f_moments_T": 0.094, "site_moments_without_4f_moments_μB": {"Pr1": 0.25, "Pr2": 0.15}, "spin_polarisation_at_fermi_level_percent_without_4f_moments": -33, "with_spin_orbit": {"sizes_of_spin_moments_without_4f_moments_μB": {"Pr": 0.23}, "net_spin_moment_without_4f_moments_μB_per_formula_unit": 0.92}, "without_it_on_the_same_k_points": {"sizes_of_spin_moments_without_4f_moments_μB": {"Pr": 0.23}, "net_spin_moment_without_4f_moments_μB_per_formula_unit": 0.92}, "list_of_orders": [{"order": "parallel spins", "energy_meV_per_magnetic_atom": 0}, {"order": "the ground state's order", "energy_meV_per_magnetic_atom": 4.9}, {"order": "no moments", "energy_meV_per_magnetic_atom": 10.9}]}, "structure": {"cell": {"a": 4.632, "c": 18.217}, "sites": [["Pr", "4c", 0, 0.5, 0], ["Pr", "4e", 0, 0, 0.18], ["Bi", "4e", 0, 0, 0.3619]], "relaxed_in": "r²SCAN+rVV10", "starting_structure": "a calculated one from the Materials Project"}, "ground_state": {"method": "r²SCAN+rVV10", "program": "our DFT code", "energy_above_hull_meV_per_atom": 0}, "notes_on_the_results": {"notes": ["By their coarse meshes of k-points, the list's energies can be several meV off.", "Its only moments lie outside the 4f shells of Pr. The real crystal's order would be set by the 4f moments, which are left out.", "The polarisation is averaged over about 0.1 eV, and is negative since it favours the minority spin.", "The magnetic order is undecided, since the lowest states are too close to rank with confidence. One of them has opposed spins and no net moment, and the values are for another. DFT often gives a metal weak moments, outside its 4f shells, that the real one lacks, so this one's may not be real.", "This is the lowest state found from 11 collinear starts. The list's distances and energies, per Pr, are from rougher runs with fewer k-points, on the structure relaxed from parallel spins. With the two compared states relaxed and with the full k-points, the best other state lies 3.4 meV per Pr higher."]}}